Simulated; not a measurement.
{"formula": "SrRuO3", "space_group": "I4/mcm", "property": "Raman spectrum", "method": {"name": "harmonic modes at Γ, from force constants by displacements in r²SCAN", "program": "The DFT code, with our own scripts for the modes and their symmetries", "known_error": "In our tests on 8 metals, half of 23 measured Raman lines were met within 2.1%, but three were 13 to 15% off; none of those crystals had an imaginary mode at Γ."}, "notes": ["Only a few kinds of bond are examined in naming a mode's motion, so it may also stretch others.", "The lines' areas aren't calculated.", "Scattering by magnons is left out.", "A negative frequency is an imaginary one.", "The k-points can move a metal's low modes far: in our tests a denser mesh raised one by half in one metal, and made a large imaginary one real in another.", "The remaining notes are on the crystal's structure and ground state.", "A real form can lie above another if it is made at high pressure or temperature. DFT can also misrank two forms, as r²SCAN puts rutile above anatase, and hcp Co above bcc.", "Without a U, r²SCAN can turn an insulating oxide or halide with moments into a metal.", "r²SCAN can give a metal moments that are too large, or that the real one lacks, and can choose the wrong order."], "caution": "Some of these results are doubtful; see the notes after them.", "values": {"lines_allowed_by_symmetry": 7, "strongest_line_cm-1": null, "strongest_line_percent_of_area": null, "strongest_line_efficiency_1e-9_per_cm_per_sr": null, "total_efficiency_1e-9_per_cm_per_sr": null, "lines": [{"frequency_cm-1": -90, "symmetry": "Eg", "kinetic_energy_and_motion": "O 95%"}, {"frequency_cm-1": 145, "symmetry": "Eg", "kinetic_energy_and_motion": "Sr 95%"}, {"frequency_cm-1": 156, "symmetry": "B2g", "kinetic_energy_and_motion": "Sr 100%"}, {"frequency_cm-1": 237, "symmetry": "A1g", "kinetic_energy_and_motion": "O 100%"}, {"frequency_cm-1": 353, "symmetry": "Eg", "kinetic_energy_and_motion": "O 100%"}, {"frequency_cm-1": 398, "symmetry": "B2g", "kinetic_energy_and_motion": "O 100%"}, {"frequency_cm-1": 600, "symmetry": "B1g", "kinetic_energy_and_motion": "O 100%; stretches Ru–O"}], "optical_modes_by_where_symmetry_allows_them": {"Raman": "A1g + B1g + 2B2g + 3Eg", "infrared": "3A2u + 5Eu", "neither Raman nor infrared": "A1u + 2A2g + B1u"}}, "structure": {"cell": {"a": 5.519, "c": 7.965}, "sites": [["Sr", "4b", 0, 0.5, 0.25], ["Ru", "4c", 0, 0, 0], ["O", "4a", 0, 0, 0.25], ["O", "8h", 0.2059, 0.7059, 0]], "relaxed_in": "r²SCAN", "starting_structure": "a calculated one from the Materials Project"}, "ground_state": {"method": "r²SCAN", "program": "dft", "energy_above_hull_meV_per_atom": 6, "magnetic_order": "ferromagnetic"}, "notes_on_the_results": {"notes": ["In r²SCAN the crystal has no gap, so any laser would be in resonance.", "An imaginary frequency means that in r²SCAN the crystal would distort along that vibration. Moving the atoms along the vibration at 90i cm⁻¹ would lower the space group to C2/c or C2/m, or further, depending on how its components are combined.", "Its harmonic spectrum, by frozen waves, has a mode of 90i cm⁻¹ at Γ, so the crystal may distort at 0 K, and all of this is for the undistorted structure. r²SCAN can invent an imaginary mode in a magnetic metal: in our test it gave a stable ferromagnet (hcp Co) a large one, in two programs.", "The remaining notes are on the crystal's structure and ground state.", "The crystal lies 6 meV per atom above another structure of this formula, one from the Materials Project in space group Pnma.", "The Ru ions lie on a symmetry axis and, by a rough count from the net moment, may have their d level partly filled, and no run started from a Jahn–Teller distortion that alternates from ion to ion. So r²SCAN could have missed a gap that needs such a distortion, or an order of the orbitals or charges.", "The ground state leaves out spin–orbit coupling, which is strong on Ru, and can change or remove the moments, and with them the order and any gap."]}, "run_times": {"this_property": ["r²SCAN finite-difference Γ-point phonons with their ground state (10 atoms, 9×9×9 k-mesh, spin-polarised): 5.0 min on 16 vCPUs (AMD EPYC)."]}}